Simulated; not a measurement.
{"formula": "TiSn7O16", "space_group": "Immm", "property": "Bader charges", "method": {"name": "r²SCAN, with Bader's analysis of the density", "program": "our DFT code", "known_error": "In our tests on over 100 crystals, our DFT code's and VASP's mean charges of an element differed by 0.01 e in the median, and by about 0.3 e at most, in perchlorates, where our DFT code's match a calculation with all the electrons."}, "notes": ["A Bader charge is not an oxidation state: in a salt it's usually smaller, and in an alloy it also counts how the atoms share the space.", "Our own script averages the atoms' charges, and gives any maximum of the density on a bond between two like atoms of a non-metal or metalloid to those atoms.", "The values leave out spin–orbit coupling.", "The remaining notes are on the crystal's structure and ground state.", "The gap in r²SCAN is typically 20 to 30% too narrow, by our tests."], "structure": {"cell": {"a": 6.7, "b": 6.708, "c": 12.692}, "sites": [["Ti", "2a", 0, 0, 0], ["Sn", "2c", 0.5, 0.5, 0], ["Sn", "4i", 0, 0, 0.2474], ["Sn", "4j", 0.5, 0, 0.1236], ["Sn", "4j", 0.5, 0, 0.3757], ["O", "4e", 0.2988, 0, 0], ["O", "4f", 0.1955, 0.5, 0], ["O", "8l", 0, 0.1904, 0.1189], ["O", "8l", 0, 0.1944, 0.374], ["O", "8m", 0.3058, 0, 0.2499]], "relaxed_in": "r²SCAN", "starting_structure": "an ordered model of a disordered alloy, made by putting other elements into a structure from the Materials Project or the Crystallography Open Database and relaxing it with the learned potential PET-OMat"}, "values": {"mean_charges_e": {"Ti": 2.41, "Sn": 2.62, "O": -1.3}, "mean_basin_volumes_Å3": {"Ti": 7.0, "Sn": 9.9, "O": 13.1}}, "ground_state": {"method": "r²SCAN", "program": "our DFT code", "energy_above_hull_meV_per_atom": 15, "magnetic_order": "none"}, "run_times": {"this_property": ["Our DFT code, r²SCAN single point with Bader charges (24 atoms, 128 k-points): 34 s on 4 vCPUs (AMD EPYC)."]}}